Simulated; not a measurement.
{"formula": "La2Y2S3", "space_group": "C2/m", "property": "plasma frequency and Fermi velocity", "method": {"name": "r²SCAN+rVV10", "program": "The DFT code and BoltzTraP2 26.3.1", "known_error": "In our tests on 28 metals, its plasma frequencies missed the measured ones by 13% in the median and were mostly too high, most of all in the magnets Fe and FeSn, at 1.7 and 2.6 times the measured."}, "notes": ["BoltzTraP2 interpolated the bands from 900 irreducible k-points. The sums over the Fermi surface are at 300 K, without spin–orbit coupling. The plasma frequency is Drude's, unscreened. All electrons are taken to have one mean free path λ, which isn't calculated. Correlations that make electrons heavier are left out."], "structure": {"cell": {"a": 13.457, "b": 4.019, "c": 6.879, "beta": 103.26}, "sites": [["La", "4i", 0.3779, 0, 0.1439], ["Y", "4i", 0.1311, 0, 0.366], ["S", "2a", 0, 0, 0], ["S", "4i", 0.2543, 0, 0.7397]], "relaxed_in": "r²SCAN+rVV10", "starting_structure": "a calculated one from the Alexandria database"}, "values": {"plasma_frequency_eV": 2.89, "rms_fermi_velocity_1e5_m_per_s": 3.93, "resistivity_times_mean_free_path_1e-16_ohm_m2": 24.7, "lowest_plasma_frequency_eV": 2.28, "highest_plasma_frequency_eV": 3.38, "resistivity_times_mean_free_path_along_best_axis_1e-16_ohm_m2": 18.7, "resistivity_times_mean_free_path_along_worst_axis_1e-16_ohm_m2": 37.4}, "ground_state": {"method": "r²SCAN+rVV10", "program": "dft", "energy_above_hull_meV_per_atom": 47, "magnetic_order": "none"}, "notes_on_the_results": {"notes": ["The plasma frequency is 3.38 eV along b, 2.91 at 3° from [10−1] and 2.28 at 21° from the normal to the ab plane, with a root mean square of 2.89. On their own k-mesh, these sums have 0.54 states per eV and atom at the Fermi level.", "The resistivity times λ is 18.7 × 10⁻¹⁶ Ω m² along b, 24.3 at 19° from a and 37.4 at 19° from the normal to the ab plane, with a harmonic mean of 24.7."]}, "run_times": {"this_property": ["r²SCAN+rVV10 single point with band energies, 5 runs (7 atoms, 240 k-points): from 9 s (bands at 121 k-points) to 19 s (bands at 900 k-points) on 16 vCPUs (AMD EPYC), summing to 66 s.", "BoltzTraP2, band interpolation and Boltzmann transport, 3 runs (7 atoms, 4 bands): from 3 s (121 irreducible k-points) to 6 s (900 irreducible k-points) on 4 vCPUs (AMD EPYC), summing to 12 s.", "Together these used 18 vCPU-minutes."]}}